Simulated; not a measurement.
{"formula": "SrNb2O6", "space_group": "P2_1/c", "property": "Seebeck coefficient against doping and temperature", "of": {"carriers": "holes"}, "method": {"name": "Boltzmann equation at a constant relaxation time, on HSE06's bands with spin–orbit coupling, as our own script fitted them to its levels and r²SCAN's", "program": "The DFT code and BoltzTraP2 26.3.1", "known_error": "In our only tests with gaps over 1 eV in r²SCAN, on three oxides and TiCoSb, whose gaps reach 2.2 eV, it fell short of all 14 measured coefficients, typically by a third. Our checks add no k-points between the lines that a note describes, so a value can occasionally be off by several times what they show, above all where many bands cross near an edge, as in a supercell."}, "notes": ["Each mass is that of one parabolic band with as many holes and the same conductivity or Seebeck coefficient.", "The values without an axis are for grains of all orientations side by side. In so low a symmetry the axes are the conductivity's principal ones, which are found anew at each doping and temperature.", "While one sign of carrier conducts, the coefficient depends on how the relaxation time changes with energy, and not on its length. The second set of values has scattering in proportion to the density of states, which in doped crystals missed measurements by more, nearly always falling short, and sometimes had the wrong sign.", "Doping only moves the Fermi level in the static crystal's bands, which is crude at 10²¹ per cm³. Phonon drag and polarons are left out, and whether the crystal can be so doped or so heated isn't calculated.", "The remaining notes are on the crystal's structure and ground state.", "In a wide-gap oxide of Ti, V, Nb, Ta, Mo or W, the gap in r²SCAN is typically 0 to 15% below the measured edge of absorption, by our tests."], "caution": "Some of these results are doubtful; see the notes after them.", "values": {"net_doping_per_cm3": [1e+18, 1e+19, 1e+20, 1e+21], "seebeck_coefficient_microvolt_per_K": {"300 K": [769, 571, 373, 184], "600 K": [824, 626, 427, 228], "900 K": [856, 658, 460, 261]}, "seebeck_coefficient_with_scattering_by_density_of_states_microvolt_per_K": {"300 K": [719, 521, 325, 154], "600 K": [801, 603, 405, 209], "900 K": [836, 637, 439, 241]}, "seebeck_coefficient_by_axis_microvolt_per_K": {"best conducting": {"300 K": [786, 588, 390, 197], "600 K": [824, 625, 427, 225], "900 K": [850, 652, 453, 253]}, "second": {"300 K": [739, 541, 344, 157], "600 K": [833, 635, 437, 245], "900 K": [879, 681, 482, 286]}, "third": {"300 K": [756, 557, 360, 168], "600 K": [812, 613, 415, 216], "900 K": [844, 645, 447, 248]}}, "conductivity_over_relaxation_time_1e18_per_ohm_m_s": {"300 K": [0.0038, 0.038, 0.37, 3.5], "600 K": [0.0029, 0.029, 0.29, 2.8], "900 K": [0.0024, 0.024, 0.23, 2.3]}, "conductivity_over_relaxation_time_by_axis_1e18_per_ohm_m_s": {"best conducting": {"300 K": [0.0065, 0.065, 0.65, 6.5], "600 K": [0.0054, 0.054, 0.54, 5.2], "900 K": [0.0043, 0.043, 0.42, 4.1]}, "second": {"300 K": [0.0029, 0.029, 0.28, 2.4], "600 K": [0.002, 0.02, 0.2, 1.9], "900 K": [0.0018, 0.018, 0.18, 1.7]}, "third": {"300 K": [0.0019, 0.019, 0.19, 1.7], "600 K": [0.0013, 0.013, 0.13, 1.2], "900 K": [0.001, 0.01, 0.1, 0.96]}}, "fermi_level_below_the_valence_band_top_eV": {"300 K": [-0.17, -0.11, -0.05, 0.02], "600 K": [-0.39, -0.27, -0.15, -0.03], "900 K": [-0.63, -0.45, -0.28, -0.09]}, "conductivity_mass_in_electron_masses": {"300 K": [7.5, 7.5, 7.6, 8.0], "600 K": [9.6, 9.6, 9.7, 10], "900 K": [12, 12, 12, 13]}, "seebeck_mass_in_electron_masses": {"300 K": [8.4, 8.4, 8.5, 8.3], "600 K": [6.5, 6.5, 6.4, 6.1], "900 K": [5.5, 5.5, 5.5, 5.3]}, "highest_power_factor_over_relaxation_time_1e10_W_per_m_K2_s": {"300 K": 12, "600 K": 15, "900 K": 15}, "doping_at_that_power_factor_per_cm3": {"300 K": 1e+21, "600 K": 1e+21, "900 K": 1e+21}, "seebeck_coefficient_at_that_power_factor_microvolt_per_K": {"300 K": 184, "600 K": 228, "900 K": 261}, "gap_of_these_bands_eV": 4.53}, "structure": {"cell": {"a": 7.717, "b": 5.601, "c": 11.046, "beta": 90.32}, "sites": [["Sr", "4e", 0.2499, 0.0352, 0.0391], ["Nb", "4e", 0.0122, 0.5258, 0.144], ["Nb", "4e", 0.4765, 0.0336, 0.3573], ["O", "4e", 0.0336, 0.7187, 0.9743], ["O", "4e", 0.0483, 0.6373, 0.712], ["O", "4e", 0.2486, 0.1408, 0.3711], ["O", "4e", 0.2508, 0.0328, 0.6462], ["O", "4e", 0.4491, 0.6421, 0.7129], ["O", "4e", 0.4668, 0.7195, 0.9743]], "relaxed_in": "r²SCAN", "starting_structure": "a measured one from the Crystallography Open Database"}, "ground_state": {"method": "r²SCAN", "program": "dft", "energy_above_hull_meV_per_atom": 0, "magnetic_order": "none"}, "notes_on_the_results": {"notes": ["The holes are so heavy that they may hop rather than move in bands, which the calculation assumes.", "The bands are r²SCAN's, corrected by a fit to HSE06's own levels at 36 k-points. Near the edges the fit misses a point that is left out of it by about 3 meV, on average.", "The bands have a gap of 4.53 eV, against a gap of 3.53 eV in r²SCAN with spin–orbit coupling.", "Within 0.3 eV of their top, the valence bands have maxima at Γ (one valley), at a point near k = (0.23, 0.47, −0.47) (2 valleys, shared by 2 bands, 0.13 eV lower), at a point near k = (0.5, 0.36, 0) (2 valleys, 0.26 eV lower), at Γ (one valley, 0.27 eV lower) and further off at other points. Here k is in the reciprocal axes of the conventional cell. Valleys with a barrier of under 15 meV between them count as one. Where two bands cross, the interpolation can make the crossing look like a valley.", "The sums count the calculated bands' states within 1.2 eV of the band edges, with BoltzTraP2's limit on the Fermi function's argument (fd._FD_XMAX) set to 60. For the second set, our script finds the mean squared velocity at each energy in bins of 0.005 meV, on up to eight randomly shifted k-meshes.", "BoltzTraP2 interpolated the bands from 408 k-points that symmetry leaves distinct, and misses further points near the edges by about 1 meV. The crystal's lattice planes lie up to 11.0 Å apart, so each k-point near a band edge was put on a line of 12 across the zone, at right angles to those planes. As a check, the sums were repeated with lines of half as many, and with a Fourier series that is smoother from one line to the next, each time with other random shifts. That changes the given tables of Seebeck coefficients and conductivities by 3% or less, with a coefficient's size taken as at least 86 μV/K and at most 500.", "The highest power factor is sought among the dopings of 10¹⁷ to 10²¹ per cm³ that give the coefficient the carriers' own sign, and leave the Fermi level within 0.5 eV of the gap. At 300, 600 and 900 K it is still rising at one of those limits."]}, "run_times": {"this_property": ["r²SCAN+SOC single point with band energies, 13 runs (36 atoms, 24 k-points): from 29 s (bands at 6 k-points) to 5.0 min (bands at 44 k-points) on 16 vCPUs, summing to 28 min.", "Gaussian-process model of a hybrid's correction to the bands, 3 runs: 1 to 3 s each on 4 vCPUs (Intel Xeon), summing to 6 s.", "HSE06+SOC single point with band energies, 5 runs (36 atoms, 12 k-points, bands at 6 k-points, light settings): 3.2 to 3.6 min each on 32 vCPUs (AMD EPYC), summing to 17 min.", "BoltzTraP2, band interpolation and Boltzmann transport, 3 runs (36 atoms): from 36 s (37 bands, 408 irreducible k-points) to 69 s (36 bands, 234 irreducible k-points) on 4 vCPUs (AMD EPYC), summing to 2.9 min.", "BoltzTraP2, band interpolation and search for valleys (36 atoms, 37 bands, 149 irreducible k-points): 6 s on 4 vCPUs (AMD EPYC).", "Together these used 17 vCPU-hours."]}}